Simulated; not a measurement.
{"formula": "WO3", "space_group": "P2_1/c", "property": "Seebeck coefficient against doping and temperature", "of": {"carriers": "holes"}, "method": {"name": "Boltzmann equation at a constant relaxation time, on r²SCAN's bands with spin–orbit coupling", "program": "The DFT code and BoltzTraP2 26.3.1"}, "notes": ["BoltzTraP2 interpolated the bands from 291 k-points that symmetry leaves distinct, and misses further points near the edges by about 2 meV.", "Each mass is that of one parabolic band with as many holes and the same conductivity or Seebeck coefficient.", "The values without an axis are for grains of all orientations side by side. In so low a symmetry the axes are the conductivity's principal ones, which are found anew at each doping and temperature.", "While one sign of carrier conducts, the coefficient depends on how the relaxation time changes with energy, and not on its length. The second set of values has scattering in proportion to the density of states, which in doped crystals missed measurements by more, nearly always falling short, and sometimes had the wrong sign.", "Doping only moves the Fermi level in the static crystal's bands, which is crude at 10²¹ per cm³. Phonon drag and polarons are left out, and whether the crystal can be so doped or so heated isn't calculated.", "The remaining notes are on the crystal's structure and ground state.", "The gap in r²SCAN is typically 20 to 30% too narrow, by our tests."], "caution": "Some of these results are doubtful; see the notes after them.", "structure": {"cell": {"a": 7.341, "b": 7.554, "c": 10.603, "beta": 133.12}, "sites": [["W", "4e", 0.0331, 0.0301, 0.2807], ["W", "4e", 0.4688, 0.5255, 0.7168], ["O", "4e", 0.0229, 0.2406, 0.7353], ["O", "4e", 0.2134, 0.0106, 0.9951], ["O", "4e", 0.2238, 0.0355, 0.5055], ["O", "4e", 0.2787, 0.5339, 0.2787], ["O", "4e", 0.2801, 0.5336, 0.7807], ["O", "4e", 0.5026, 0.7405, 0.2206]], "relaxed_in": "r²SCAN", "starting_structure": "a measured one from the Crystallography Open Database"}, "values": {"net_doping_per_cm3": [1e+18, 1e+19, 1e+20, 1e+21], "seebeck_coefficient_microvolt_per_K": {"300 K": [734, 536, 338, 150], "600 K": [822, 624, 426, 234], "900 K": [865, 667, 469, 272]}, "seebeck_coefficient_with_scattering_by_density_of_states_microvolt_per_K": {"300 K": [704, 506, 308, 111], "600 K": [777, 579, 381, 190], "900 K": [828, 630, 432, 238]}, "seebeck_coefficient_by_axis_microvolt_per_K": {"best conducting": {"300 K": [719, 521, 322, 128], "600 K": [794, 596, 398, 206], "900 K": [841, 643, 444, 250]}, "second": {"300 K": [738, 540, 342, 149], "600 K": [813, 615, 417, 222], "900 K": [848, 650, 451, 254]}, "third": {"300 K": [941, 744, 547, 331], "600 K": [943, 745, 545, 332], "900 K": [939, 740, 541, 336]}}, "conductivity_over_relaxation_time_1e18_per_ohm_m_s": {"300 K": [0.0093, 0.093, 0.94, 9.4], "600 K": [0.0092, 0.092, 0.92, 9.2], "900 K": [0.009, 0.09, 0.9, 8.9]}, "conductivity_over_relaxation_time_by_axis_1e18_per_ohm_m_s": {"best conducting": {"300 K": [0.017, 0.17, 1.7, 16], "600 K": [0.014, 0.14, 1.4, 13], "900 K": [0.012, 0.12, 1.2, 12]}, "second": {"300 K": [0.0099, 0.099, 1.0, 10], "600 K": [0.0097, 0.097, 0.97, 9.6], "900 K": [0.0088, 0.088, 0.88, 8.7]}, "third": {"300 K": [0.001, 0.01, 0.11, 1.9], "600 K": [0.004, 0.04, 0.4, 4.9], "900 K": [0.006, 0.06, 0.61, 6.6]}}, "fermi_level_below_the_valence_band_top_eV": {"300 K": [-0.16, -0.1, -0.04, 0.04], "600 K": [-0.37, -0.25, -0.13, 0.0], "900 K": [-0.6, -0.42, -0.24, -0.05]}, "conductivity_mass_in_electron_masses": {"300 K": [3.0, 3.0, 3.0, 3.0], "600 K": [3.0, 3.0, 3.0, 3.1], "900 K": [3.1, 3.1, 3.1, 3.2]}, "seebeck_mass_in_electron_masses": {"300 K": [6.4, 6.4, 6.4, 6.1], "600 K": [6.4, 6.4, 6.4, 6.4], "900 K": [5.9, 5.9, 5.9, 5.8]}, "highest_power_factor_over_relaxation_time_1e10_W_per_m_K2_s": {"300 K": 21, "600 K": 50, "900 K": 66}, "doping_at_that_power_factor_per_cm3": {"300 K": 1e+21, "600 K": 1e+21, "900 K": 1e+21}, "seebeck_coefficient_at_that_power_factor_microvolt_per_K": {"300 K": 150, "600 K": 234, "900 K": 272}, "gap_of_these_bands_eV": 1.96}, "ground_state": {"method": "r²SCAN", "program": "dft", "energy_above_hull_meV_per_atom": 0, "magnetic_order": "none"}, "notes_on_the_results": {"notes": ["The bands have a gap of 1.96 eV, against a gap of 2.04 eV without spin–orbit coupling.", "Within 0.3 eV of their top, the valence bands have maxima at Γ (one valley, shared by 2 bands), at Γ (one valley, 0.08 eV lower), at Γ (one valley, 0.12 eV lower), at Γ (one valley, 0.15 eV lower) and further off at other points. Valleys with a barrier of under 15 meV between them count as one.", "The highest power factor is sought among the dopings of 10¹⁷ to 10²¹ per cm³ that give the coefficient the carriers' own sign, and leave the Fermi level within 0.5 eV of the gap. At 300, 600 and 900 K it is still rising at one of those limits."], "on_the_method": {"known_error": "In our only tests with gaps over 1 eV in r²SCAN, on three oxides and TiCoSb, whose gaps reach 2.2 eV, it fell short of all 14 measured coefficients, typically by a third."}}, "run_times": {"this_property": ["r²SCAN+SOC single point with band energies, 3 runs (32 atoms, 3×3×3 k-mesh): from 35 s (bands at 33 k-points) to 2.2 min (bands at 150 k-points) on 16 vCPUs (AMD EPYC), summing to 4.8 min.", "BoltzTraP2, band interpolation and Boltzmann transport (32 atoms, 30 bands, 291 irreducible k-points): 6 s on 4 vCPUs (AMD EPYC).", "BoltzTraP2, band interpolation and search for valleys (32 atoms, 30 bands, 291 irreducible k-points): 3 s on 4 vCPUs (AMD EPYC).", "Together these used 77 vCPU-minutes."]}}